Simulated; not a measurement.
{"material": "amorphous SiO₂/largely crystalline HfO₂ with an oxide layer of 75% Nb and 25% Mo", "family": "dipole layers between amorphous silica and largely crystalline hafnia", "design": {"dopant": "Mo", "codopant": "Nb", "share": 75}, "added_cations_1e14_per_cm2": {"Mo": 1.81, "Nb": 5.44}, "method": "Learned potentials made this structure. NEP89 quenched the two films, and PET-MAD relaxed them, and then, with every mass set to 25 u, melted the middle of the stack at 5000 K, held it at 3200 K for 4.5 ps, cooled it to 1400 K in 9 ps and then to 100 K, and relaxed it. r²SCAN at 500 eV (PAW, Γ point, dipole correction) then relaxed it for up to 12 steps, towards 0.12 eV/Å. Atoms tagged 0 stayed where the potentials put them, and those tagged 2 moved as one body. The undoped stacks' and crystalline oxides' values were calculated beforehand in the DFT code, with the same PAW files. A threshold shift is the vacuum step of a blank, which is the same stack with a layer of HfO₂, less this stack's.", "check_against_measurements": "This method missed its check: for six elements, differences between mean shifts were 0.32 V off, where 0.25 was allowed and predicting no change gives 0.44. That supports a large change's direction, and not its size. The other quantities are unchecked. No measured shift was compared for Mo. No measured shift was compared for Nb.", "limits": "There is no silicon channel, gate metal or fixed charge, and the layer was put at the interface by hand. The potentials have no explicit long-range electrostatics. PET-MAD's energies favour large dipoles more than r²SCAN's do, so it probably exaggerates differences between layers. The slab's free faces can set its gap. The melt's height is fixed by an assumed volume for each oxide, which the added thickness mostly repeats.", "note": "This is one small glass. Its step scatters from glass to glass by 0.6 to 1.2 V, depending on the layer, so only the mean of many is a prediction. A state's shares are as the DFT code divides it among the atoms, and another division would give other shares.", "zero_of_the_shifts": "The blank only adds HfO₂ to HfO₂, which should shift nothing, yet its vacuum step lies 0.26 ± 0.05 V from that of the stack with no layer, for an unknown cause. So the zero of these shifts is unsure by about that much, and those from the blank were mostly more negative than the measured ones. This layer's mean shift is negative from the blank and positive from the stack with no layer, so the calculation doesn't show which way it moves a threshold.", "threshold_shift_of_all_cells_V": {"mean": -0.178, "standard_error": 0.065, "cells": 124, "mean_from_the_stack_with_no_layer": 0.084}, "r2SCAN": {"vacuum_step_hafnia_less_silica_eV": -0.857, "slab_gap_eV": 2.382, "highest_filled_state_shares": {"Si": 0.0, "O": 0.95, "Hf": 0.05, "Mo": 0.0, "Nb": 0.0}, "lowest_empty_state_shares": {"Si": 0.01, "O": 0.35, "Hf": 0.01, "Mo": 0.59, "Nb": 0.04}, "threshold_shift_V": -0.995, "largest_force_left_eV_per_angstrom": 0.495, "dopants": {"Mo": {"effective_coordination_number": 3.84, "oxygen_bond_angstrom": 1.776, "share_of_its_oxygens_on_Si": 0.33, "share_of_its_oxygens_on_Hf": 0.22}, "Nb": {"effective_coordination_number": 4.38, "oxygen_bond_angstrom": 1.895, "share_of_its_oxygens_on_Si": 0.26, "share_of_its_oxygens_on_Hf": 0.39}}, "Si_O_Si_bridges": 43, "oxygens_on_one_Si": 10, "O_O_bonds": 0}, "structure_from_the_learned_potentials": {"cell_angstrom": [10.5, 10.5, 30.0], "elements": "Si Si Si O O O O O Si O O O O O O O O O Si O Si O O O Si O O O O O Si O Si O O Si Si O Si Si Si O O O Si O O O Si O O Si O Si Si O O O O O O O O Si O O O Si Si O Si Si Hf O O Hf Hf O Hf O O O O O O Hf O Hf O Hf Hf O O Hf Hf O O O O Hf O O Hf O O O O Hf Hf Hf O Hf O O O O O Hf O O O O O Hf O Hf Hf O Hf O O O Hf O Hf O O O O O Hf O O O O O Mo Nb O O O O O Nb Nb Nb O Nb O O Nb O O Mo O O O O O O O O O", "tags": "10100011001001011011010010101011010110001111011001101101000110010101100012212221222112122222121212221112112111221111212111212122111122222121112111111111111111111111111111111", "positions_angstrom": [[5.048, 9.561, 10.513], [5.356, 6.507, 5.84], [5.521, 1.597, 9.145], [4.18, 5.397, 5.679], [1.628, 4.806, 5.608], [1.114, 8.47, 7.774], [6.968, 1.888, 11.502], [5.716, 4.271, 12.056], [8.049, 5.33, 6.052], [6.78, 2.412, 8.505], [0.416, 4.061, 19.659], [6.089, 2.103, 5.988], [2.906, 4.525, 7.903], [0.175, 3.403, 14.185], [0.042, 10.028, 5.976], [8.929, 3.473, 11.774], [4.562, 5.351, 9.993], [6.75, 5.894, 5.247], [3.202, 5.539, 9.094], [5.385, 9.65, 12.079], [1.043, 8.726, 6.182], [5.415, 8.143, 9.776], [2.514, 9.02, 5.623], [9.442, 9.755, 8.308], [0.257, 1.736, 9.537], [4.476, 9.098, 7.526], [3.445, 9.774, 10.301], [7.927, 3.803, 6.56], [1.885, 10.116, 12.418], [8.487, 1.21, 6.757], [9.854, 4.295, 10.755], [4.84, 2.244, 13.105], [0.017, 8.71, 8.932], [0.296, 5.156, 11.826], [3.513, 2.834, 5.966], [1.642, 2.849, 13.796], [8.565, 1.894, 11.682], [0.571, 7.324, 5.522], [4.574, 1.642, 6.339], [4.758, 7.742, 8.36], [5.592, 2.667, 11.736], [9.406, 1.265, 10.419], [5.927, 0.155, 9.715], [8.993, 1.886, 18.132], [0.358, 5.767, 5.96], [0.268, 3.328, 9.815], [1.57, 1.092, 10.203], [5.62, 6.753, 7.423], [9.351, 6.058, 8.486], [2.007, 5.242, 10.115], [8.935, 5.075, 9.696], [4.083, 9.208, 5.945], [4.794, 2.439, 10.348], [1.886, 4.739, 11.637], [9.804, 0.37, 7.179], [9.681, 7.401, 9.294], [4.896, 7.964, 5.221], [0.142, 5.61, 7.581], [4.504, 1.344, 7.944], [8.822, 1.266, 13.13], [2.67, 3.828, 14.652], [0.369, 1.413, 7.884], [4.37, 0.25, 5.522], [4.722, 5.469, 11.596], [9.456, 5.36, 5.225], [0.812, 9.139, 10.259], [3.315, 7.041, 8.527], [1.959, 10.14, 10.813], [8.731, 0.446, 14.517], [8.207, 6.273, 7.372], [3.06, 4.377, 6.28], [7.349, 2.369, 6.969], [8.175, 9.333, 20.836], [9.964, 5.024, 24.723], [6.467, 7.831, 24.778], [5.508, 0.584, 16.436], [1.217, 8.982, 24.347], [9.966, 10.274, 24.724], [8.214, 3.732, 24.352], [0.704, 3.308, 17.145], [1.216, 7.512, 22.957], [1.214, 4.988, 22.765], [2.964, 5.024, 24.718], [7.717, 3.646, 20.017], [9.419, 9.54, 14.152], [2.966, 1.149, 23.248], [6.77, 0.925, 21.126], [8.218, 8.981, 24.352], [6.462, 2.582, 24.779], [6.465, 1.145, 23.254], [1.215, 3.732, 24.347], [8.213, 2.261, 22.965], [6.506, 6.68, 17.537], [2.966, 6.398, 23.249], [7.372, 1.788, 19.502], [4.724, 10.238, 22.766], [6.479, 8.59, 21.421], [2.966, 7.834, 24.774], [4.721, 4.989, 22.767], [4.716, 3.732, 24.349], [0.186, 5.598, 16.153], [6.228, 5.864, 20.886], [1.292, 10.377, 20.544], [8.216, 7.511, 22.963], [1.722, 9.464, 15.369], [3.626, 0.49, 17.41], [8.215, 4.985, 22.768], [3.536, 9.019, 18.111], [7.45, 8.419, 17.921], [3.78, 1.593, 19.195], [4.718, 7.513, 22.96], [9.963, 1.146, 23.251], [2.554, 8.815, 21.295], [3.415, 8.373, 13.565], [1.73, 9.093, 18.967], [9.01, 5.493, 18.458], [8.215, 10.236, 22.769], [4.382, 5.448, 20.1], [6.465, 5.022, 24.726], [4.334, 10.239, 19.711], [3.44, 3.521, 20.098], [1.903, 3.207, 12.214], [1.214, 10.238, 22.765], [1.43, 2.847, 20.764], [9.969, 7.834, 24.775], [4.589, 8.847, 21.082], [4.719, 8.982, 24.349], [1.213, 2.261, 22.958], [1.18, 7.428, 20.538], [1.279, 6.509, 18.739], [4.383, 5.18, 18.074], [9.999, 6.312, 21.134], [6.467, 6.396, 23.252], [4.716, 2.263, 22.959], [9.965, 6.397, 23.25], [6.466, 10.272, 24.727], [2.967, 10.275, 24.717], [2.091, 1.384, 14.22], [2.964, 2.584, 24.773], [4.366, 7.599, 19.464], [8.173, 5.542, 20.4], [2.84, 1.22, 21.209], [9.966, 2.584, 24.776], [10.409, 1.363, 21.084], [7.92, 10.166, 19.038], [5.75, 1.762, 18.34], [2.708, 10.016, 14.14], [4.498, 3.505, 14.537], [7.352, 8.222, 13.239], [8.099, 7.612, 19.64], [2.828, 6.211, 21.111], [8.188, 5.8, 14.63], [10.286, 6.907, 13.865], [9.905, 5.195, 14.56], [5.352, 8.204, 13.428], [4.957, 6.307, 16.665], [4.402, 10.382, 14.829], [0.234, 5.148, 18.118], [1.716, 1.545, 19.169], [8.522, 8.201, 16.289], [8.664, 7.836, 14.452], [5.358, 6.782, 12.217], [8.693, 3.604, 15.951], [9.745, 2.437, 16.66], [4.954, 2.52, 15.926], [5.155, 5.14, 15.077], [10.267, 9.001, 20.804], [3.569, 7.526, 16.768], [3.244, 5.345, 12.321], [5.73, 9.372, 17.449], [7.323, 0.511, 15.331], [5.654, 7.697, 15.146], [9.916, 1.024, 15.535]]}, "structure_after_r2SCAN": {"cell_angstrom": [10.5, 10.5, 30.0], "elements": "Si Si Si O O O O O Si O O O O O O O O O Si O Si O O O Si O O O O O Si O Si O O Si Si O Si Si Si O O O Si O O O Si O O Si O Si Si O O O O O O O O Si O O O Si Si O Si Si Hf O O Hf Hf O Hf O O O O O O Hf O Hf O Hf Hf O O Hf Hf O O O O Hf O O Hf O O O O Hf Hf Hf O Hf O O O O O Hf O O O O O Hf O Hf Hf O Hf O O O Hf O Hf O O O O O Hf O O O O O Mo Nb O O O O O Nb Nb Nb O Nb O O Nb O O Mo O O O O O O O O O", "tags": "10100011001001011011010010101011010110001111011001101101000110010101100012212221222112122222121212221112112111221111212111212122111122222121112111111111111111111111111111111", "positions_angstrom": [[5.131, 9.48, 10.524], [5.356, 6.507, 5.84], [5.54, 1.552, 9.147], [4.18, 5.397, 5.679], [1.628, 4.806, 5.608], [1.114, 8.47, 7.774], [7.136, 2.064, 11.188], [5.493, 4.156, 12.138], [8.049, 5.33, 6.052], [6.78, 2.412, 8.505], [0.992, 3.405, 19.614], [6.089, 2.103, 5.988], [2.906, 4.525, 7.903], [0.642, 3.156, 14.117], [0.042, 10.028, 5.976], [9.142, 3.373, 11.822], [4.544, 5.302, 10.017], [6.75, 5.894, 5.247], [3.214, 5.537, 9.096], [5.52, 9.502, 12.061], [1.043, 8.726, 6.182], [5.482, 8.089, 9.741], [2.514, 9.02, 5.623], [9.442, 9.755, 8.308], [0.373, 1.728, 9.513], [4.476, 9.098, 7.526], [3.516, 9.68, 10.313], [7.927, 3.803, 6.56], [2.004, 10.148, 12.401], [8.487, 1.21, 6.757], [9.958, 4.261, 10.766], [5.483, 1.884, 13.144], [0.017, 8.71, 8.932], [0.375, 5.098, 11.887], [3.513, 2.834, 5.966], [2.152, 2.823, 13.645], [8.668, 1.842, 11.583], [0.571, 7.324, 5.522], [4.574, 1.642, 6.339], [4.758, 7.742, 8.36], [5.717, 2.606, 11.702], [9.539, 1.217, 10.357], [5.96, 0.103, 9.692], [9.313, 1.444, 17.844], [0.358, 5.767, 5.96], [0.385, 3.312, 9.825], [1.694, 1.068, 10.145], [5.62, 6.753, 7.423], [9.351, 6.058, 8.486], [1.973, 5.32, 10.079], [9.021, 5.049, 9.718], [4.083, 9.208, 5.945], [4.804, 2.32, 10.394], [1.979, 4.83, 11.604], [9.804, 0.37, 7.179], [9.674, 7.405, 9.295], [4.896, 7.964, 5.221], [0.142, 5.61, 7.581], [4.504, 1.344, 7.944], [8.764, 1.057, 12.965], [3.14, 3.846, 14.477], [0.369, 1.413, 7.884], [4.37, 0.25, 5.522], [4.712, 5.494, 11.632], [9.456, 5.36, 5.225], [0.842, 9.143, 10.252], [3.315, 7.041, 8.527], [2.038, 10.115, 10.781], [8.97, 0.184, 14.298], [8.207, 6.273, 7.372], [3.06, 4.377, 6.28], [7.349, 2.369, 6.969], [8.762, 8.783, 20.839], [10.571, 4.393, 24.747], [7.074, 7.2, 24.802], [5.907, 0.054, 16.432], [1.824, 8.351, 24.371], [10.573, 9.642, 24.748], [8.822, 3.1, 24.376], [1.143, 2.784, 16.997], [1.823, 6.881, 22.981], [1.821, 4.356, 22.789], [3.572, 4.393, 24.742], [8.295, 3.063, 19.997], [9.709, 9.324, 13.842], [3.573, 0.517, 23.272], [7.428, 0.318, 21.105], [8.825, 8.35, 24.375], [7.07, 1.95, 24.803], [7.072, 0.514, 23.278], [1.822, 3.101, 24.37], [8.82, 1.629, 22.989], [7.134, 6.212, 17.295], [3.574, 5.767, 23.272], [7.927, 1.212, 19.454], [5.331, 9.606, 22.79], [7.103, 8.007, 21.458], [3.574, 7.203, 24.798], [5.328, 4.357, 22.791], [5.323, 3.1, 24.373], [0.632, 5.186, 16.172], [6.845, 5.268, 20.959], [1.873, 9.749, 20.578], [8.823, 6.88, 22.986], [2.026, 9.543, 15.229], [4.113, -0.214, 17.47], [8.822, 4.353, 22.792], [4.133, 8.339, 18.19], [8.012, 7.922, 17.908], [4.332, 0.952, 19.223], [5.325, 6.881, 22.984], [10.57, 0.514, 23.275], [3.16, 8.192, 21.326], [3.504, 8.197, 13.418], [2.321, 8.429, 19.031], [9.582, 4.921, 18.483], [8.822, 9.604, 22.793], [4.997, 4.814, 20.179], [7.072, 4.391, 24.75], [4.952, 9.624, 19.762], [4.013, 2.891, 20.121], [2.239, 3.276, 12.066], [1.821, 9.606, 22.788], [2.013, 2.239, 20.782], [10.576, 7.202, 24.798], [5.204, 8.234, 21.13], [5.326, 8.351, 24.373], [1.82, 1.63, 22.981], [1.781, 6.8, 20.568], [1.884, 5.846, 18.777], [5.11, 4.564, 18.174], [10.594, 5.695, 21.152], [7.074, 5.764, 23.276], [5.323, 1.631, 22.983], [10.572, 5.765, 23.274], [7.073, 9.641, 24.751], [3.574, 9.643, 24.741], [2.923, 1.454, 13.986], [3.571, 1.953, 24.796], [5.007, 6.961, 19.538], [8.768, 4.956, 20.424], [3.425, 0.602, 21.228], [10.573, 1.952, 24.8], [10.993, 0.749, 21.109], [8.531, 9.632, 19.01], [6.276, 1.158, 18.327], [3.066, 9.813, 13.952], [4.784, 2.876, 14.617], [7.553, 8.011, 13.488], [8.625, 7.049, 19.607], [3.425, 5.581, 21.141], [8.65, 5.644, 14.566], [10.821, 6.727, 14.018], [10.363, 4.95, 14.55], [5.658, 8.071, 13.545], [5.518, 5.653, 16.678], [4.882, 9.829, 14.728], [0.792, 4.547, 18.115], [2.283, 0.919, 19.201], [9.153, 7.957, 16.26], [9.158, 7.612, 14.457], [5.523, 6.744, 12.166], [9.124, 3.377, 15.797], [10.103, 2.101, 16.432], [4.962, 1.864, 16.074], [5.758, 4.317, 15.266], [10.844, 8.382, 20.835], [4.056, 6.798, 16.945], [3.207, 5.631, 12.285], [6.28, 8.811, 17.38], [7.672, 0.144, 15.27], [5.628, 7.014, 15.015], [10.236, 0.809, 15.174]]}, "run_times": ["melt and quench of 2 cells with the learned potential PET-MAD, 64 runs (173 atoms): 2,499 to 8,274 s each on 4 vCPUs (AMD EPYC, Intel Xeon).", "r²SCAN relaxation, 127 runs (173 atoms): 129 to 1,338 s each on 16 vCPUs (AMD EPYC, Intel Xeon).", "HSE06 single point, 4 runs (173 atoms): 445 to 1,099 s each on 16 vCPUs (AMD EPYC, Intel Xeon)."]}